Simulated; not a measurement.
{"formula": "BaSeF", "space_group": "C2/m", "property": "dielectric response", "method": {"name": "r²SCAN perturbation theory for the field, and r²SCAN+rVV10 finite displacements for the vibrations, at 0 K", "program": "dft", "known_error": "In our tests against measurements, in r²SCAN, electronic permittivities of main-group and closed-shell compounds were typically 4% too high (65 crystals), and static ones under 20 were 4% off (85, mostly measured at room temperature)."}, "notes": ["The indices and the reflectance, at normal incidence, hold well below the gap and above the vibrations, and the polarisability is by Clausius and Mossotti's relation. A single permittivity is a mean over directions, and the single index and the reflectance follow from the mean electronic permittivity. The principal indices are listed lowest first, and the birefringence is their spread.", "Tensors have x along a and y in the plane of a and b, and a Born tensor is that of the atom at its site's listed position, with a row for each direction of the field.", "The listed frequencies are harmonic, at Γ and transverse, with each degenerate set given once. Stability away from Γ wasn't calculated.", "The remaining notes are on the crystal's structure and ground state.", "The gap in r²SCAN+rVV10 is typically 20 to 30% too narrow, by our tests."], "values": {"static_permittivity": 9.46, "electronic_permittivity": 3.94, "ionic_permittivity": 5.52, "refractive_index": 1.99, "principal_refractive_indices": [1.928, 1.948, 2.078], "birefringence": 0.149, "reflectance_below_the_gap": 0.109, "electronic_polarisability_Å3_per_formula_unit": 8.55, "static_permittivity_tensor": [[9.12, 0, 0.01], [0, 8.38, 0], [0.01, 0, 10.9]], "electronic_permittivity_tensor": [[4.26, 0, 0.18], [0, 3.79, 0], [0.18, 0, 3.78]], "born_charges_e": [{"site": "Ba", "mean": 2.78, "tensor": [[2.81, 0, -0.15], [0, 2.71, 0], [-0.11, 0, 2.81]]}, {"site": "Se", "mean": -1.14, "tensor": [[-1.35, 0, 0.23], [0, -1.22, 0], [0.09, 0, -0.84]]}, {"site": "F", "mean": -1.64, "tensor": [[-1.46, 0, -0.08], [0, -1.48, 0], [0.01, 0, -1.97]]}], "infrared_active_frequencies_cm-1": [82, 102, 112, 197, 201, 251], "permittivity_that_each_adds": [1.41, 0.59, 0.92, 0.94, 0.88, 0.78], "other_optical_frequencies_cm-1": [64, 86, 120, 123, 125, 209, 238, 239, 288], "highest_polar_longitudinal_frequency_cm-1": 327}, "structure": {"cell": {"a": 6.273, "b": 6.371, "c": 7.453, "beta": 103.78}, "sites": [["Ba", "4i", 0.2073, 0, 0.8008], ["Se", "4i", 0.348, 0, 0.3702], ["F", "4g", 0, 0.238, 0]], "relaxed_in": "r²SCAN+rVV10", "starting_structure": "a calculated one, made by putting other elements into a structure from the Materials Project or the Crystallography Open Database and relaxing it with the learned potential PET-OMat"}, "ground_state": {"method": "r²SCAN+rVV10", "program": "dft", "energy_above_hull_meV_per_atom": 0, "magnetic_order": "none"}, "notes_on_the_results": {"notes": ["Of the 5.52 that the ions add to the mean permittivity, 1.41 comes from the vibration at 82 cm⁻¹ (kinetic energy 64% Se and 35% Ba), 0.94 from that at 197 cm⁻¹ (87% F and 13% Ba) and 0.92 from that at 112 cm⁻¹ (66% Se and 32% Ba). The polar vibrations' mean frequency, weighted by what each adds and taken over inverse squares, is 118 cm⁻¹.", "The lowest optical vibration's kinetic energy is 56% Ba and 42% Se, and the highest one's 100% Se.", "The structure's symmetry forbids piezoelectricity."]}, "run_times": {"this_property": ["r²SCAN+rVV10 finite-difference Γ-point phonons with their ground state (6 atoms, 120 k-points): 28 s on 16 vCPUs (AMD EPYC).", "r²SCAN DFPT permittivity and Born charges with their ground state (6 atoms, 120 k-points, further k-points of its own for the field's response): 13 s on 16 vCPUs (AMD EPYC).", "Together these used 11 vCPU-minutes."]}}